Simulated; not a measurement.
{"series": "Se on As in GaAlAs₂", "what_changes": "the dopant's concentration, and with it the shape of its ordered array", "about": "These values are gathered from the members' own records, and the series may have further members that aren't given here. A pair of members is compared in the methods that have both. The methods disagree on it if two put it in opposite orders, each by more than any stated margin, and it's otherwise too close to tell if one is within that margin. Signs are counted likewise. A percentage is null where the mean size is within the margin. Agreement between methods doesn't show that they're right.", "quantities": [{"quantity": "free electrons for each dopant, with holes negative", "methods_and_checks": ["Plane-wave PAW calculations in VASP 6.6.1 (our patched build) of ordered supercells with the undoped lattice, on r²SCAN's structures (with rVV10 in a layered host), with no spin–orbit coupling. Our own script unfolds their bands onto the host's."], "members": [{"member": "1.56% of the As sites (3.4×10²⁰ cm⁻³)", "r²SCAN": 1.0, "TASK": 1.0, "LAK": 1.0}, {"member": "3.12% of the As sites (6.8×10²⁰ cm⁻³)", "HSE06": 1.0, "r²SCAN": 1.0, "TASK": 1.0, "LAK": 1.0}, {"member": "6.25% of the As sites (1.4×10²¹ cm⁻³)", "HSE06": 1.0, "r²SCAN": 1.0, "TASK": 1.0, "LAK": 1.0}], "agreement": {"margin": 0.15, "all methods": {"on_each_member's_sign": {"agree": 3, "disagree": 0}, "on_each_pair's_order": {"agree": 0, "disagree": 0, "too_close_to_tell": 3}}, "TASK against r²SCAN": {"on_each_member's_sign": {"agree": 3, "disagree": 0}, "on_each_pair's_order": {"agree": 0, "disagree": 0, "too_close_to_tell": 3}, "mean_difference": 0.0, "mean_absolute_difference_as_percent_of_the_mean_size": 0.0, "mean_absolute_difference_in_changes_between_members_as_percent_of_their_mean_size": null}, "LAK against r²SCAN": {"on_each_member's_sign": {"agree": 3, "disagree": 0}, "on_each_pair's_order": {"agree": 0, "disagree": 0, "too_close_to_tell": 3}, "mean_difference": 0.0, "mean_absolute_difference_as_percent_of_the_mean_size": 0.0, "mean_absolute_difference_in_changes_between_members_as_percent_of_their_mean_size": null}, "HSE06 against r²SCAN": {"on_each_member's_sign": {"agree": 2, "disagree": 0}, "on_each_pair's_order": {"agree": 0, "disagree": 0, "too_close_to_tell": 1}, "mean_difference": 0.0, "mean_absolute_difference_as_percent_of_the_mean_size": 0.0, "mean_absolute_difference_in_changes_between_members_as_percent_of_their_mean_size": null}}}, {"quantity": "the change in the gap between the host's band edges, at the undoped lattice, in eV", "methods_and_checks": ["Plane-wave PAW calculations in VASP 6.6.1 (our patched build) of ordered supercells with the undoped lattice, on r²SCAN's structures (with rVV10 in a layered host), with no spin–orbit coupling. Our own script unfolds their bands onto the host's. None of these functionals has the carriers' dynamical screening, which narrows a real doped crystal's gap, and only the hybrid has part of their exchange. The gap's narrowing by carriers missed our check: for Si in β-Ga₂O₃ and Zn in GaAs, HSE06 gave only about 12% of that inferred from measurements, and the meta-GGAs about 5%. For 11 isovalent dopants in tetrahedral hosts and In₂O₃, HSE06's change of gap, with the lattice free, always had the measured sign, and a median error of 0.02 eV, or 18% (15 to 34% in the meta-GGAs). It missed our check on the differences between one host's dopants. The array's shape matters. For 147 dopants in two shapes of cell, scaled to one concentration, r²SCAN's change of gap differed by a median of 0.012 eV (28% of it), and for one in ten by over 0.04 eV, or more than its own size. The edges are the host's own, at Γ and at R, and each is the mean of any states that the dopant splits, at one k-point of the cell. Its own states, a split-off one or another valley may lie further into the gap."], "members": [{"member": "1.56% of the As sites (3.4×10²⁰ cm⁻³)", "r²SCAN": -0.013, "TASK": -0.018, "LAK": -0.016}, {"member": "3.12% of the As sites (6.8×10²⁰ cm⁻³)", "HSE06": -0.02, "r²SCAN": -0.001, "TASK": -0.012, "LAK": -0.005}, {"member": "6.25% of the As sites (1.4×10²¹ cm⁻³)", "HSE06": 0.003, "r²SCAN": 0.014, "TASK": -0.001, "LAK": 0.009}], "agreement": {"margin": 0.01, "all methods": {"on_each_member's_sign": {"agree": 1, "disagree": 0, "too_close_to_tell": 2}, "on_each_pair's_order": {"agree": 2, "disagree": 0, "too_close_to_tell": 1}}, "TASK against r²SCAN": {"on_each_member's_sign": {"agree": 1, "disagree": 0, "too_close_to_tell": 2}, "on_each_pair's_order": {"agree": 2, "disagree": 0, "too_close_to_tell": 1}, "mean_difference": -0.0103, "mean_absolute_difference_as_percent_of_the_mean_size": null, "mean_absolute_difference_in_changes_between_members_as_percent_of_their_mean_size": 37.0}, "LAK against r²SCAN": {"on_each_member's_sign": {"agree": 1, "disagree": 0, "too_close_to_tell": 2}, "on_each_pair's_order": {"agree": 3, "disagree": 0}, "mean_difference": -0.004, "mean_absolute_difference_as_percent_of_the_mean_size": null, "mean_absolute_difference_in_changes_between_members_as_percent_of_their_mean_size": 7.4}, "HSE06 against r²SCAN": {"on_each_member's_sign": {"agree": 0, "disagree": 0, "too_close_to_tell": 2}, "on_each_pair's_order": {"agree": 1, "disagree": 0}, "mean_difference": -0.015, "mean_absolute_difference_as_percent_of_the_mean_size": null, "mean_absolute_difference_in_changes_between_members_as_percent_of_their_mean_size": 53.3}}}, {"quantity": "the Fermi level's depth into the conduction band, in eV", "methods_and_checks": ["Plane-wave PAW calculations in VASP 6.6.1 (our patched build) of ordered supercells with the undoped lattice, on r²SCAN's structures (with rVV10 in a layered host), with no spin–orbit coupling. Our own script unfolds their bands onto the host's. The rise of the absorption edge, or of the Fermi level over the valence edge, missed our check: for 10 donors in oxides and GaN, HSE06's was always above the measured one, by a median of 0.24 eV, or 82%, and the meta-GGAs' by 0.23 to 0.29 eV. It had the right order in 39 of the 41 pairs of one lab's samples that differ by over 0.05 eV. Between two shapes of cell, for 120 donors and acceptors in r²SCAN, the dopant's effect on the Fermi level differed by a median of 0.006 eV (2% of its depth), and for one in ten by over 0.04 eV (9%). Its effect on the mass differed by under 4% of the mass for nine in ten."], "members": [{"member": "1.56% of the As sites (3.4×10²⁰ cm⁻³)", "r²SCAN": 0.352, "TASK": 0.36, "LAK": 0.309}, {"member": "3.12% of the As sites (6.8×10²⁰ cm⁻³)", "HSE06": 0.421, "r²SCAN": 0.451, "TASK": 0.471, "LAK": 0.406}, {"member": "6.25% of the As sites (1.4×10²¹ cm⁻³)", "HSE06": 0.494, "r²SCAN": 0.535, "TASK": 0.568, "LAK": 0.482}], "agreement": {"margin": 0.03, "all methods": {"on_each_member's_sign": {"agree": 3, "disagree": 0}, "on_each_pair's_order": {"agree": 3, "disagree": 0}}, "TASK against r²SCAN": {"on_each_member's_sign": {"agree": 3, "disagree": 0}, "on_each_pair's_order": {"agree": 3, "disagree": 0}, "mean_difference": 0.0203, "mean_absolute_difference_as_percent_of_the_mean_size": 4.6, "mean_absolute_difference_in_changes_between_members_as_percent_of_their_mean_size": 13.7}, "LAK against r²SCAN": {"on_each_member's_sign": {"agree": 3, "disagree": 0}, "on_each_pair's_order": {"agree": 3, "disagree": 0}, "mean_difference": -0.047, "mean_absolute_difference_as_percent_of_the_mean_size": 10.5, "mean_absolute_difference_in_changes_between_members_as_percent_of_their_mean_size": 5.5}, "HSE06 against r²SCAN": {"on_each_member's_sign": {"agree": 2, "disagree": 0}, "on_each_pair's_order": {"agree": 1, "disagree": 0}, "mean_difference": -0.0355, "mean_absolute_difference_as_percent_of_the_mean_size": 7.2, "mean_absolute_difference_in_changes_between_members_as_percent_of_their_mean_size": 13.1}}}, {"quantity": "the electrons' optical mass, in free electron masses", "methods_and_checks": ["Plane-wave PAW calculations in VASP 6.6.1 (our patched build) of ordered supercells with the undoped lattice, on r²SCAN's structures (with rVV10 in a layered host), with no spin–orbit coupling. Our own script unfolds their bands onto the host's. The masses missed our check against measured plasma energies: for 10 pairs of host and dopant, HSE06's median error was 32%, and the meta-GGAs' 19 to 34%. In HSE06, Mo in In₂O₃ got no mass, and counts as a miss. P in Ge was within 1%, Sn in In₂O₃ about 10% too light, C in GaAs 45% too heavy, and Nb in SrTiO₃ 65% too light. Two labs' masses for Al in ZnO themselves differ by a factor of 1.8. Between two shapes of cell, for 120 donors and acceptors in r²SCAN, the dopant's effect on the Fermi level differed by a median of 0.006 eV (2% of its depth), and for one in ten by over 0.04 eV (9%). Its effect on the mass differed by under 4% of the mass for nine in ten."], "members": [{"member": "1.56% of the As sites (3.4×10²⁰ cm⁻³)", "r²SCAN": 0.276, "TASK": 0.281, "LAK": 0.311}, {"member": "3.12% of the As sites (6.8×10²⁰ cm⁻³)", "HSE06": 0.324, "r²SCAN": 0.324, "TASK": 0.34, "LAK": 0.354}, {"member": "6.25% of the As sites (1.4×10²¹ cm⁻³)", "HSE06": 0.363, "r²SCAN": 0.375, "TASK": 0.388, "LAK": 0.396}], "agreement": {"margin": 0.03, "all methods": {"on_each_member's_sign": {"agree": 3, "disagree": 0}, "on_each_pair's_order": {"agree": 3, "disagree": 0}}, "TASK against r²SCAN": {"on_each_member's_sign": {"agree": 3, "disagree": 0}, "on_each_pair's_order": {"agree": 3, "disagree": 0}, "mean_difference": 0.0113, "mean_absolute_difference_as_percent_of_the_mean_size": 3.5, "mean_absolute_difference_in_changes_between_members_as_percent_of_their_mean_size": 11.1}, "LAK against r²SCAN": {"on_each_member's_sign": {"agree": 3, "disagree": 0}, "on_each_pair's_order": {"agree": 3, "disagree": 0}, "mean_difference": 0.0287, "mean_absolute_difference_as_percent_of_the_mean_size": 8.8, "mean_absolute_difference_in_changes_between_members_as_percent_of_their_mean_size": 14.1}, "HSE06 against r²SCAN": {"on_each_member's_sign": {"agree": 2, "disagree": 0}, "on_each_pair's_order": {"agree": 1, "disagree": 0}, "mean_difference": -0.006, "mean_absolute_difference_as_percent_of_the_mean_size": 1.7, "mean_absolute_difference_in_changes_between_members_as_percent_of_their_mean_size": 23.5}}}, {"quantity": "the electrons' optical mass over that of the undoped host's rigid bands with as many, less one, in %", "methods_and_checks": ["Plane-wave PAW calculations in VASP 6.6.1 (our patched build) of ordered supercells with the undoped lattice, on r²SCAN's structures (with rVV10 in a layered host), with no spin–orbit coupling. Our own script unfolds their bands onto the host's. Between two shapes of cell, for 120 donors and acceptors in r²SCAN, the dopant's effect on the Fermi level differed by a median of 0.006 eV (2% of its depth), and for one in ten by over 0.04 eV (9%). Its effect on the mass differed by under 4% of the mass for nine in ten."], "members": [{"member": "1.56% of the As sites (3.4×10²⁰ cm⁻³)", "r²SCAN": 0.0, "TASK": 1.0, "LAK": 1.0}, {"member": "3.12% of the As sites (6.8×10²⁰ cm⁻³)", "HSE06": 0.0, "r²SCAN": -1.0, "TASK": 1.0, "LAK": 1.0}, {"member": "6.25% of the As sites (1.4×10²¹ cm⁻³)", "HSE06": 2.0, "r²SCAN": 3.0, "TASK": 2.0, "LAK": 3.0}], "agreement": {"margin": 8.0, "all methods": {"on_each_member's_sign": {"agree": 0, "disagree": 0, "too_close_to_tell": 3}, "on_each_pair's_order": {"agree": 0, "disagree": 0, "too_close_to_tell": 3}}, "TASK against r²SCAN": {"on_each_member's_sign": {"agree": 0, "disagree": 0, "too_close_to_tell": 3}, "on_each_pair's_order": {"agree": 0, "disagree": 0, "too_close_to_tell": 3}, "mean_difference": 0.667, "mean_absolute_difference_as_percent_of_the_mean_size": null, "mean_absolute_difference_in_changes_between_members_as_percent_of_their_mean_size": null}, "LAK against r²SCAN": {"on_each_member's_sign": {"agree": 0, "disagree": 0, "too_close_to_tell": 3}, "on_each_pair's_order": {"agree": 0, "disagree": 0, "too_close_to_tell": 3}, "mean_difference": 1.0, "mean_absolute_difference_as_percent_of_the_mean_size": null, "mean_absolute_difference_in_changes_between_members_as_percent_of_their_mean_size": null}, "HSE06 against r²SCAN": {"on_each_member's_sign": {"agree": 0, "disagree": 0, "too_close_to_tell": 2}, "on_each_pair's_order": {"agree": 0, "disagree": 0, "too_close_to_tell": 1}, "mean_difference": 0.0, "mean_absolute_difference_as_percent_of_the_mean_size": null, "mean_absolute_difference_in_changes_between_members_as_percent_of_their_mean_size": null}}}, {"quantity": "the rise of the vertical absorption edge with electrons, at the undoped lattice, in eV", "methods_and_checks": ["Plane-wave PAW calculations in VASP 6.6.1 (our patched build) of ordered supercells with the undoped lattice, on r²SCAN's structures (with rVV10 in a layered host), with no spin–orbit coupling. Our own script unfolds their bands onto the host's. None of these functionals has the carriers' dynamical screening, which narrows a real doped crystal's gap, and only the hybrid has part of their exchange. The rise of the absorption edge, or of the Fermi level over the valence edge, missed our check: for 10 donors in oxides and GaN, HSE06's was always above the measured one, by a median of 0.24 eV, or 82%, and the meta-GGAs' by 0.23 to 0.29 eV. It had the right order in 39 of the 41 pairs of one lab's samples that differ by over 0.05 eV."], "members": [{"member": "1.56% of the As sites (3.4×10²⁰ cm⁻³)", "r²SCAN": 0.278, "LAK": 0.158}, {"member": "3.12% of the As sites (6.8×10²⁰ cm⁻³)", "HSE06": 0.354, "r²SCAN": 0.378, "LAK": 0.259}, {"member": "6.25% of the As sites (1.4×10²¹ cm⁻³)", "HSE06": 0.457, "r²SCAN": 0.486, "LAK": 0.357}], "agreement": {"margin": 0.03, "all methods": {"on_each_member's_sign": {"agree": 3, "disagree": 0}, "on_each_pair's_order": {"agree": 3, "disagree": 0}}, "LAK against r²SCAN": {"on_each_member's_sign": {"agree": 3, "disagree": 0}, "on_each_pair's_order": {"agree": 3, "disagree": 0}, "mean_difference": -0.123, "mean_absolute_difference_as_percent_of_the_mean_size": 32.2, "mean_absolute_difference_in_changes_between_members_as_percent_of_their_mean_size": 4.8}, "HSE06 against r²SCAN": {"on_each_member's_sign": {"agree": 2, "disagree": 0}, "on_each_pair's_order": {"agree": 1, "disagree": 0}, "mean_difference": -0.0265, "mean_absolute_difference_as_percent_of_the_mean_size": 6.1, "mean_absolute_difference_in_changes_between_members_as_percent_of_their_mean_size": 4.6}}}, {"quantity": "the change in the gap once the lattice is free, in eV", "methods_and_checks": ["Plane-wave PAW calculations in VASP 6.6.1 (our patched build) of ordered supercells with the undoped lattice, on r²SCAN's structures (with rVV10 in a layered host), with no spin–orbit coupling. Our own script unfolds their bands onto the host's. None of these functionals has the carriers' dynamical screening, which narrows a real doped crystal's gap, and only the hybrid has part of their exchange. The gap's narrowing by carriers missed our check: for Si in β-Ga₂O₃ and Zn in GaAs, HSE06 gave only about 12% of that inferred from measurements, and the meta-GGAs about 5%. For 11 isovalent dopants in tetrahedral hosts and In₂O₃, HSE06's change of gap, with the lattice free, always had the measured sign, and a median error of 0.02 eV, or 18% (15 to 34% in the meta-GGAs). It missed our check on the differences between one host's dopants. The array's shape matters. For 147 dopants in two shapes of cell, scaled to one concentration, r²SCAN's change of gap differed by a median of 0.012 eV (28% of it), and for one in ten by over 0.04 eV, or more than its own size. The edges are the host's own, at Γ and at R, and each is the mean of any states that the dopant splits, at one k-point of the cell. Its own states, a split-off one or another valley may lie further into the gap. To that is added the undoped host's change of gap, in r²SCAN, under the strain that would free the doped cell."], "members": [{"member": "3.12% of the As sites (6.8×10²⁰ cm⁻³)", "HSE06": -0.034, "r²SCAN": -0.015, "TASK": -0.025, "LAK": -0.019}, {"member": "6.25% of the As sites (1.4×10²¹ cm⁻³)", "HSE06": -0.019, "r²SCAN": -0.009, "TASK": -0.024, "LAK": -0.014}], "agreement": {"margin": 0.01, "all methods": {"on_each_member's_sign": {"agree": 1, "disagree": 0, "too_close_to_tell": 1}, "on_each_pair's_order": {"agree": 0, "disagree": 0, "too_close_to_tell": 1}}, "r²SCAN against HSE06": {"on_each_member's_sign": {"agree": 1, "disagree": 0, "too_close_to_tell": 1}, "on_each_pair's_order": {"agree": 0, "disagree": 0, "too_close_to_tell": 1}, "mean_difference": 0.0145, "mean_absolute_difference_as_percent_of_the_mean_size": 54.7, "mean_absolute_difference_in_changes_between_members_as_percent_of_their_mean_size": 60.0}, "TASK against HSE06": {"on_each_member's_sign": {"agree": 2, "disagree": 0}, "on_each_pair's_order": {"agree": 0, "disagree": 0, "too_close_to_tell": 1}, "mean_difference": 0.002, "mean_absolute_difference_as_percent_of_the_mean_size": 26.4, "mean_absolute_difference_in_changes_between_members_as_percent_of_their_mean_size": 93.3}, "LAK against HSE06": {"on_each_member's_sign": {"agree": 2, "disagree": 0}, "on_each_pair's_order": {"agree": 0, "disagree": 0, "too_close_to_tell": 1}, "mean_difference": 0.01, "mean_absolute_difference_as_percent_of_the_mean_size": 37.7, "mean_absolute_difference_in_changes_between_members_as_percent_of_their_mean_size": 66.7}}}, {"quantity": "the lattice's mean linear strain over the dopants' density, in Å³", "methods_and_checks": ["r²SCAN in VASP 6.6.1 (our patched build): the stress of an ordered supercell, relaxed at the undoped lattice, over the host's stiffness. Against measured lattices, for 17 dopants in Si, Ge, diamond, GaAs, GaSb and two oxides, the median error in the strain over the dopants' density was 0.25 Å³, or 9%, with every sign right, which passed our check. In those oxides, Nb's in SrTiO₃ was 1% too large, and Sn's in In₂O₃ 37% too small. It has no layered host. "], "members": [{"member": "3.12% of the As sites (6.8×10²⁰ cm⁻³)", "r²SCAN": 1.93}, {"member": "6.25% of the As sites (1.4×10²¹ cm⁻³)", "r²SCAN": 1.5}]}]}